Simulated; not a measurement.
{"material": "HfO2 with La on 3.12% of the cation sites and Nb on 3.12% of the cation sites, stress-free", "wanted": "its permittivity, stiffness and piezoelectric constants", "series": ["Fluorite oxides with 1 La on cation sites and 1 Nb on cation sites, in a cell of 32 formula units, stress-free: the host changes", "HfO2 with 1 X on cation sites and 1 Nb on cation sites, in a cell of 32 formula units, stress-free: the element X changes", "HfO2 with 1 La on cation sites and 1 X on cation sites, in a cell of 32 formula units, stress-free: the element X changes", "HfO2 with n La on cation sites and n Nb on cation sites, in a cell of 32 formula units, stress-free: the number n changes"], "method": "Plane-wave PAW DFT in our DFT code, at 0 K, in a neutral periodic cell of 32 formula units, Hf30LaNbO64, with a smooth cutoff centred at 570 eV (510 in HSE06). Structures were searched with the learned potential PET-MAD, and relaxed on the forces of r²SCAN+rVV10. The cations are in one fixed quasi-random arrangement. The search for the tetragonal phase leans against forms in which Hf and Zr lose their eighth bond, so such a form can lie lower. The cell's edges are relaxed and its angles held, but for the monoclinic one. Values in r²SCAN, PBEsol, LDA and HSE06 are each relaxed again in that functional, on its own lattice. Gaps are between the last filled and the first empty level on four k-points that include Γ, after a search for lower electronic states. Optical permittivities and Born charges are by perturbation theory, on k-points that our DFT code refines. The ions' harmonic response, the stiffness and the Berry phases are by finite differences on the k-point (¼, ¼, ¼), and in HSE06 on those four points.", "definitions": "Permittivities are relative and at fixed strain, stiffnesses are at fixed field, and piezoelectric constants are the proper ones. All are those of one domain, with no part from moving walls, hopping defects or a change of phase. Axes 1, 2 and 3 are x, y and z, which lie along or near each cell's a, b and c. In the polar phase a is the long axis, and c points along the polarisation as counted from the fluorite structure. The tetragonal phase has a cell like the fluorite's, and its fourfold axis is that of its largest shift, which is usually a. d33f is along c, with the plane across it clamped. A mean is a third of the trace. The effective polar frequency is that at which one vibration with all the Born charges' strength would give the ions' part of the permittivity. The shifts are means along axis 3, for a field or a strain along it, and linearity is tested only there. Coordinations are Hoppe's effective ones.", "known_errors": ["Mean errors of r²SCAN+rVV10 against measurements at room temperature, with marks that were set beforehand: monoclinic and polar fluorites' static permittivity, 17% on 4 values (mark 25%); bulk yttria-stabilised zirconia's static permittivity, 21% on 4 values (mark 20%) and 44% on 1 change with doping, which misses; doped tetragonal and cubic films' static permittivity, 41% on 6 values (mark 25%), which misses; yttria-stabilised zirconia's optical permittivity, 9% on 1 value (mark 10%).", "For HfO2 and its alloys alone, the sizes were off by these amounts: static permittivity −31 to +145% (8 values).", "For ZrO2 and its alloys alone, the sizes were off by these amounts: static permittivity −11 to +27% (6 values); optical permittivity +9% (1 value).", "Laboratories differ by up to about half on these permittivities. Stiffnesses, piezoelectric constants, strained films and uncompensated vacancies weren't checked against measurements.", "Against denser k-meshes, in one or two doped cells, the semilocal permittivities, stiffnesses and e33 moved by 0.2% at most, and the shears' e by under 2%, but the one k-point splits tetragonal HfO2's two equal principal values by up to 6%.", "In 16 polar cells VASP, along our DFT code's patterns of shifts, differed on average by 2.9% in the ions' part of ε33, 3.7% in e33 and 0.6% in C33.", "In 3 doped hafnias, the standard deviation between two or three quasi-random arrangements was 0 to 2% in the monoclinic phase's mean static permittivity, 1 to 5% in the polar one's, 18 to 39% in the tetragonal one's and 7 to 43% in e33.", "In 5 doped zirconias, the standard deviation between two or three quasi-random arrangements was 0 to 1% in the monoclinic phase's mean static permittivity, 1 to 10% in the polar one's, 2 to 7% in the tetragonal one's and 3 to 32% in e33."], "doubts": ["Some of these results are doubtful; see the notes after them."], "phases": {"polar orthorhombic (Pca2₁)": {"mean_static_permittivity": {"r²SCAN+rVV10": 22.1, "r²SCAN": 22.9, "PBEsol": 23.5, "LDA": 22.2, "HSE06": 22.1}, "static_permittivity_11_22_33": {"r²SCAN+rVV10": [19.7, 24.1, 22.6], "r²SCAN": [20.2, 25.1, 23.5], "PBEsol": [20.9, 26.1, 23.5], "LDA": [19.9, 24.6, 22.0], "HSE06": [19.3, 24.1, 22.9]}, "mean_optical_permittivity": {"r²SCAN+rVV10": 4.79, "r²SCAN": 4.76, "PBEsol": 5.2, "LDA": 5.23, "HSE06": 4.46}, "e33_C_per_m2": {"r²SCAN+rVV10": -1.51, "r²SCAN": -1.39, "PBEsol": -1.43, "LDA": -1.57, "HSE06": -1.41}, "e31_C_per_m2": {"r²SCAN+rVV10": -1.82, "r²SCAN": -2.16, "PBEsol": -1.76, "LDA": -1.43, "HSE06": -2.23}, "e32_C_per_m2": {"r²SCAN+rVV10": -1.5, "r²SCAN": -1.52, "PBEsol": -1.44, "LDA": -1.39, "HSE06": -1.49}, "e15_C_per_m2": {"r²SCAN+rVV10": -0.25, "r²SCAN": -0.33, "PBEsol": -0.24, "LDA": -0.17, "HSE06": -0.35}, "e24_C_per_m2": {"r²SCAN+rVV10": 0.68, "r²SCAN": 0.67, "PBEsol": 0.73, "LDA": 0.75, "HSE06": 0.58}, "d33_pm_per_V": {"r²SCAN+rVV10": -2.3, "r²SCAN": -1.7, "PBEsol": -2.2, "LDA": -2.9, "HSE06": -1.8}, "d31_pm_per_V": {"r²SCAN+rVV10": -3.4, "r²SCAN": -5.0, "PBEsol": -3.4, "LDA": -1.9, "HSE06": -5.5}, "d32_pm_per_V": {"r²SCAN+rVV10": -1.7, "r²SCAN": -1.5, "PBEsol": -1.7, "LDA": -1.6, "HSE06": -1.3}, "d15_pm_per_V": {"r²SCAN+rVV10": -2.7, "r²SCAN": -3.7, "PBEsol": -2.8, "LDA": -1.7, "HSE06": -4.1}, "d24_pm_per_V": {"r²SCAN+rVV10": 7.2, "r²SCAN": 7.2, "PBEsol": 8.3, "LDA": 8.1, "HSE06": 6.1}, "d33f_pm_per_V": {"r²SCAN+rVV10": -3.9, "r²SCAN": -3.56, "PBEsol": -3.85, "LDA": -4.11, "HSE06": -3.55}, "C11_C22_C33_GPa": {"r²SCAN+rVV10": [384, 407, 389], "r²SCAN": [354, 404, 392], "PBEsol": [368, 389, 374], "LDA": [409, 409, 385], "HSE06": [345, 410, 398]}, "C23_C13_C12_GPa": {"r²SCAN+rVV10": [134, 113, 151], "r²SCAN": [132, 103, 138], "PBEsol": [131, 113, 147], "LDA": [140, 130, 168], "HSE06": [132, 98, 134]}, "C44_C55_C66_GPa": {"r²SCAN+rVV10": [95, 94, 135], "r²SCAN": [93, 87, 129], "PBEsol": [88, 87, 127], "LDA": [93, 97, 138], "HSE06": [96, 85, 128]}, "Hill_bulk_and_shear_moduli_GPa": {"r²SCAN+rVV10": [219, 115], "r²SCAN": [210, 112], "PBEsol": [212, 108], "LDA": [231, 115], "HSE06": [208, 112]}, "gap_eV": {"r²SCAN+rVV10": 3.49, "r²SCAN": 3.51, "PBEsol": 3.09, "LDA": 3.09, "HSE06": 4.73}, "lattice_constants_A": {"r²SCAN+rVV10": [5.246, 5.037, 5.062], "r²SCAN": [5.264, 5.049, 5.078], "PBEsol": [5.242, 5.036, 5.06], "LDA": [5.194, 4.996, 5.015], "HSE06": [5.262, 5.051, 5.079]}, "what_explains_them_in_r²SCAN+rVV10": {"volume_per_cation_site_A3": 33.44, "density_g_per_cm3": 10.259, "by_element": {"La": {"coordination": 6.8, "bond_A": 2.36, "bader_charge_e": 2.14, "mean_born_charge_e": 4.34, "shift_against_O_pm_per_MV_per_cm": 0.95, "shift_against_O_pm_per_percent_of_strain": -2.33}, "Hf": {"coordination": 6.7, "bond_A": 2.132, "bader_charge_e": 2.73, "mean_born_charge_e": 5.22, "shift_against_O_pm_per_MV_per_cm": 0.72, "shift_against_O_pm_per_percent_of_strain": -1.07}, "Nb": {"coordination": 6.4, "bond_A": 2.047, "bader_charge_e": 2.88, "mean_born_charge_e": 6.14, "shift_against_O_pm_per_MV_per_cm": 0.69, "shift_against_O_pm_per_percent_of_strain": -0.96}, "O": {"coordination": 3.4, "bond_A": 2.13, "bader_charge_e": -1.36, "mean_born_charge_e": -2.61}}, "largest_shear_stress_that_the_held_shape_leaves_GPa": 0.4, "anions'_mean_polar_shift_A": 0.285, "effective_polar_frequency_per_cm": 303, "ions'_part_of_the_permittivity_33": {"linear": 17.9, "between fields of ±1 MV/cm": 17.9}, "with_the_ions_clamped": {"e33_C_per_m2": 0.62, "C33_GPa": 447}, "ions'_part_of_e33_C_per_m2": {"linear": -2.13, "between strains of ±0.5%": -2.14}}}, "tetragonal (P4₂/nmc)": {"mean_static_permittivity": {"r²SCAN+rVV10": 31.1, "r²SCAN": 30.9, "PBEsol": 30.8, "LDA": 30.3, "HSE06": 28.3}, "static_permittivity's_principal_values": {"r²SCAN+rVV10": [18.4, 37.0, 37.9], "r²SCAN": [18.3, 36.9, 37.6], "PBEsol": [19.6, 36.1, 36.7], "LDA": [19.8, 34.4, 36.6], "HSE06": [18.2, 32.5, 34.2]}, "mean_optical_permittivity": {"r²SCAN+rVV10": 4.75, "r²SCAN": 4.72, "PBEsol": 5.15, "LDA": 5.19, "HSE06": 4.43}, "Hill_bulk_and_shear_moduli_GPa": {"r²SCAN+rVV10": [202, 71]}, "gap_eV": {"r²SCAN+rVV10": 3.56, "r²SCAN": 3.6, "PBEsol": 3.14, "LDA": 3.08, "HSE06": 4.85}, "lattice_constants_A": {"r²SCAN+rVV10": [5.219, 5.088, 5.07], "r²SCAN": [5.242, 5.101, 5.084], "PBEsol": [5.21, 5.089, 5.07], "LDA": [5.151, 5.047, 5.027], "HSE06": [5.235, 5.102, 5.085]}, "share_of_Hf_and_Zr_with_eight_bonds_of_those_that_vacancies_allow": {"r²SCAN+rVV10": 0.37, "r²SCAN": 0.33, "PBEsol": 0.33, "LDA": 0.47, "HSE06": 0.33}, "what_explains_them_in_r²SCAN+rVV10": {"volume_per_cation_site_A3": 33.66, "density_g_per_cm3": 10.191, "by_element": {"La": {"coordination": 7.7, "bond_A": 2.399, "bader_charge_e": 2.15, "mean_born_charge_e": 4.24, "shift_against_O_pm_per_MV_per_cm": 1.29}, "Hf": {"coordination": 6.6, "bond_A": 2.132, "bader_charge_e": 2.74, "mean_born_charge_e": 5.24, "shift_against_O_pm_per_MV_per_cm": 1.38}, "Nb": {"coordination": 4.4, "bond_A": 1.919, "bader_charge_e": 2.84, "mean_born_charge_e": 5.9, "shift_against_O_pm_per_MV_per_cm": 0.98}, "O": {"coordination": 3.3, "bond_A": 2.129, "bader_charge_e": -1.36, "mean_born_charge_e": -2.61}}, "largest_shear_stress_that_the_held_shape_leaves_GPa": 0.7, "anions'_mean_tetragonal_shift_along_a_b_c_A": [0.29, 0.03, 0.01], "effective_polar_frequency_per_cm": 244, "ions'_part_of_the_permittivity_33": {"linear": 32.8, "between fields of ±1 MV/cm": 33.7}}}, "monoclinic (P2₁/c)": {"mean_static_permittivity": {"r²SCAN+rVV10": 18.2, "r²SCAN": 18.6, "PBEsol": 19.1, "LDA": 18.3, "HSE06": 17.9}, "static_permittivity's_principal_values": {"r²SCAN+rVV10": [14.8, 19.0, 20.8], "r²SCAN": [15.2, 19.4, 21.3], "PBEsol": [15.5, 19.9, 22.0], "LDA": [14.8, 19.0, 21.0], "HSE06": [14.9, 18.5, 20.5]}, "mean_optical_permittivity": {"r²SCAN+rVV10": 4.65, "r²SCAN": 4.61, "PBEsol": 5.03, "LDA": 5.06, "HSE06": 4.31}, "Hill_bulk_and_shear_moduli_GPa": {"r²SCAN+rVV10": [177, 100]}, "gap_eV": {"r²SCAN+rVV10": 3.42, "r²SCAN": 3.38, "PBEsol": 3.0, "LDA": 3.04, "HSE06": 4.56}, "lattice_constants_A": {"r²SCAN+rVV10": [5.262, 5.106, 5.202], "r²SCAN": [5.305, 5.131, 5.197], "PBEsol": [5.278, 5.113, 5.192], "LDA": [5.218, 5.065, 5.157], "HSE06": [5.318, 5.144, 5.187]}, "what_explains_them_in_r²SCAN+rVV10": {"angles_deg": [90.0, 90.0, 99.0], "volume_per_cation_site_A3": 34.5, "density_g_per_cm3": 9.942, "by_element": {"La": {"coordination": 6.7, "bond_A": 2.346, "bader_charge_e": 2.14, "mean_born_charge_e": 4.3, "shift_against_O_pm_per_MV_per_cm": 0.56}, "Hf": {"coordination": 6.7, "bond_A": 2.128, "bader_charge_e": 2.72, "mean_born_charge_e": 5.16, "shift_against_O_pm_per_MV_per_cm": 0.52}, "Nb": {"coordination": 6.4, "bond_A": 2.044, "bader_charge_e": 2.88, "mean_born_charge_e": 6.15, "shift_against_O_pm_per_MV_per_cm": 0.59}, "O": {"coordination": 3.4, "bond_A": 2.128, "bader_charge_e": -1.35, "mean_born_charge_e": -2.58}}, "largest_shear_stress_that_the_held_shape_leaves_GPa": 0.5, "effective_polar_frequency_per_cm": 338, "ions'_part_of_the_permittivity_33": {"linear": 14.3, "between fields of ±1 MV/cm": 14.3}}}}, "changes": {"from": "HfO2, stress-free", "the polar phase's mean static permittivity": {"r²SCAN+rVV10": 1.2, "r²SCAN": 1.3, "PBEsol": 1.2, "LDA": 1.1, "HSE06": 1.3, "methods_agree_on_the_sign": "yes"}, "the polar phase's e33, in C/m²": {"r²SCAN+rVV10": -0.11, "r²SCAN": -0.12, "PBEsol": -0.09, "LDA": -0.1, "HSE06": -0.11, "methods_agree_on_the_sign": "yes"}, "the polar phase's d33 with its plane clamped, in pm/V": {"r²SCAN+rVV10": -0.48, "r²SCAN": -0.46, "PBEsol": -0.43, "LDA": -0.47, "HSE06": -0.44, "methods_agree_on_the_sign": "yes"}, "the tetragonal phase's mean static permittivity": {"r²SCAN+rVV10": -48.5, "r²SCAN": -91.2, "PBEsol": -54.6, "LDA": -25.9, "HSE06": -53.0, "methods_agree_on_the_sign": "yes"}, "the monoclinic phase's mean static permittivity": {"r²SCAN+rVV10": 0.9, "r²SCAN": 1.0, "PBEsol": 0.9, "LDA": 0.8, "HSE06": 0.9, "methods_agree_on_the_sign": "yes"}}, "r²SCAN+rVV10_structure_of_the_polar_phase": {"cell_A": [[10.492, 0.0, 0.0], [0.0, 10.074, 0.0], [0.0, 0.0, 10.123]], "fractional_positions": {"La": "0.9929 0.9990 0.9980", "Hf": "0.9827 0.9912 0.4993; 0.0158 0.7553 0.7467; 0.0150 0.7581 0.2495; 0.9846 0.4907 0.0008; 0.9829 0.4906 0.5007; 0.0180 0.2586 0.7458; 0.0167 0.2628 0.2547; 0.7638 0.9887 0.7459; 0.7646 0.9918 0.2524; 0.7356 0.7606 0.0038; 0.7339 0.7580 0.4988; 0.7658 0.4919 0.2486; 0.7290 0.2590 0.0024; 0.7327 0.2576 0.4988; 0.4837 0.9912 0.9991; 0.4831 0.9919 0.5001; 0.5136 0.7578 0.7479; 0.5162 0.7599 0.2490; 0.4836 0.4921 0.0011; 0.4836 0.4930 0.4995; 0.5163 0.2567 0.7515; 0.5145 0.2591 0.2512; 0.2658 0.9883 0.7502; 0.2671 0.9909 0.2506; 0.2362 0.7544 0.9978; 0.2322 0.7585 0.4982; 0.2675 0.4886 0.7493; 0.2665 0.4930 0.2528; 0.2345 0.2634 0.0041; 0.2353 0.2574 0.4991", "Nb": "0.7663 0.4898 0.7524", "O": "0.8606 0.8440 0.8655; 0.8825 0.8532 0.6218; 0.8672 0.8559 0.3768; 0.8712 0.8442 0.1323; 0.9307 0.5808 0.8107; 0.8128 0.5866 0.5763; 0.9321 0.5898 0.3223; 0.8148 0.5865 0.0657; 0.8603 0.3574 0.8722; 0.8821 0.3556 0.6259; 0.8648 0.3570 0.3764; 0.8826 0.3575 0.1258; 0.9250 0.0931 0.7926; 0.8102 0.0850 0.5586; 0.9348 0.0898 0.3159; 0.8025 0.0968 0.0792; 0.6160 0.8871 0.8739; 0.6314 0.8929 0.6231; 0.6158 0.8939 0.3754; 0.6308 0.8980 0.1246; 0.6858 0.6465 0.8128; 0.5655 0.6606 0.5679; 0.6843 0.6607 0.3188; 0.5681 0.6601 0.0685; 0.6181 0.3975 0.8731; 0.6389 0.3969 0.6294; 0.6158 0.3956 0.3768; 0.6305 0.3957 0.1262; 0.6794 0.1563 0.8231; 0.5650 0.1618 0.5712; 0.6801 0.1617 0.3207; 0.5579 0.1651 0.0675; 0.3692 0.8530 0.8743; 0.3827 0.8541 0.6247; 0.3662 0.8553 0.3751; 0.3875 0.8563 0.1240; 0.4340 0.5900 0.8208; 0.3158 0.5898 0.5697; 0.4344 0.5913 0.3206; 0.3192 0.5900 0.0717; 0.3683 0.3546 0.8746; 0.3866 0.3552 0.6243; 0.3669 0.3560 0.3754; 0.3812 0.3562 0.1262; 0.4316 0.0884 0.8178; 0.3155 0.0888 0.5700; 0.4339 0.0898 0.3210; 0.3124 0.0875 0.0683; 0.1280 0.8799 0.8636; 0.1316 0.8943 0.6213; 0.1151 0.8953 0.3744; 0.1456 0.8797 0.1323; 0.1800 0.6492 0.8200; 0.0648 0.6591 0.5679; 0.1818 0.6592 0.3214; 0.0615 0.6629 0.0639; 0.1162 0.3907 0.8762; 0.1348 0.3935 0.6256; 0.1174 0.3961 0.3784; 0.1331 0.4100 0.1277; 0.1767 0.1520 0.8276; 0.0657 0.1629 0.5656; 0.1852 0.1610 0.3211; 0.0720 0.1853 0.0806"}}, "notes_on_the_results": {"doubts": ["In every method the tetragonal cell has distorted with the cell's own period, and only 33 to 47% of the Hf and Zr that could have eight bonds keep them. That can halve its permittivity."]}, "run_times": ["one phase's search with PET-MAD, and its r²SCAN+rVV10 relaxations in our DFT code, 6 runs (96 atoms): 188 to 647 s each on 8 vCPUs (AMD EPYC).", "r²SCAN+rVV10 relaxations and responses to fields and strains, for 3 phases, in our DFT code (96 atoms): 3,730 s on 16 vCPUs (AMD EPYC).", "the phases relaxed again in r²SCAN, in our DFT code, with steps from PET-MAD (96 atoms): 263 s on 8 vCPUs (AMD EPYC).", "r²SCAN relaxations and responses to fields and strains, for 3 phases, in our DFT code (96 atoms): 1,906 s on 16 vCPUs (AMD EPYC).", "the phases relaxed again in PBEsol, in our DFT code, with steps from PET-MAD (96 atoms): 194 s on 8 vCPUs (AMD EPYC).", "PBEsol relaxations and responses to fields and strains, for 3 phases, in our DFT code (96 atoms): 1,395 s on 16 vCPUs (AMD EPYC).", "the phases relaxed again in LDA, in our DFT code, with steps from PET-MAD (96 atoms): 160 s on 8 vCPUs (AMD EPYC).", "LDA relaxations and responses to fields and strains, for 3 phases, in our DFT code (96 atoms): 1,262 s on 16 vCPUs (AMD EPYC).", "HSE06 relaxations and responses to fields and strains, for 3 phases, in our DFT code (96 atoms): 548 s on one H200."]}